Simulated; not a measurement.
{"film": "amorphous In–Ga–Zn oxide (In:Ga:Zn = 1:3:2)", "defect": "two H in an oxygen vacancy", "method": "Plane-wave PAW DFT in VASP 6.6.1, with the potentials In_d, Ga_d_GW, Zn, O and H, at 450 eV, in a periodic amorphous cell of about 72 metal atoms, made self-consistent at the one k-point (¼, ¼, ¼). Each run begins with a rough one in PBEsol, which in a charged cell gives a BRMIX warning, as it starts from neutral atoms. Every run is a single point at a structure that r²SCAN relaxed in our DFT code, in a cell that a learned potential had quenched. A defect's structure is a minimum from a search about one site. It needn't be the lowest there, nor its charge the stable one. The cell has one defect for about 100 O, and a uniform background cancels any charge. Its O are matched to the perfect film's by the least movement, which also names any vacant site, and a distance from the defect is from the nearest of that site and its H. r²SCAN and LAK are meta-GGAs, and HSE06 is a screened hybrid. A shift is a core electron's binding energy, as XPS sees it, less its element's mean in the perfect cell. An initial-state shift has no hole, and is that of the depth of r²SCAN's 1s level, for the metals too. A shift with the hole comes from the cost in total energy of taking an electron from one atom's O 1s, In 3d, Ga 2p or Zn 2p shell and out of the cell, while the valence electrons relax, without spin, and the atoms and the other core electrons are held. That cost less the 1s level's depth is set against its mean over eight O, or two atoms of that metal, drawn at random from the perfect cell, and the difference is added to the initial-state shift. A defect's cell is aligned with the perfect one on the levels of the half of the atoms that lie furthest from the defect. The atoms described are any hydroxyl's O, the nearest metal to any H on metal and, where electrons are trapped, the nearby metal or pair of metals whose spheres gain most s electrons in r²SCAN. Beside an H, those must also match the metals that hold the electrons in our DFT code. If that leaves no O or no metal, the most changed one is added, which is that within 4 Å whose 1s level the defect moves most, up or down. In, Ga and Zn count as bonded to O within 2.65, 2.35 and 2.5 Å, and to H within 2.45, 2.2 and 2.25, and H to O within 1.3.", "film's_making": "The film is modelled by 8 cubic, periodic and stoichiometric cells of 168 atoms, with no surface and no hydrogen of their own. A learned potential cooled each from a melt, at 10 K/ps from 1,900 to 700 K, at no pressure. r²SCAN relaxed the cells to zero pressure, though a cube keeps a shear stress of about 1 GPa, and aged them: it put a vacancy (neutral, and +2) or a proton at each O, or a hydride beside each metal atom, relaxed, undid that and relaxed again, and kept any form that was over 0.04 eV lower with no O–O or metal–metal bond. A wider search can still find lower ones. A sputtered or ALD film isn't made so, and its structure may differ.", "known_errors": "An initial-state shift can have the wrong sign beside a defect: in our first 450 or so defects, r²SCAN's hole added 0.4 to 1.0 eV at a hydroxyl, and took 0.3 to 1.0 eV from a metal with trapped electrons, 0.2 ± 0.1 from a hydride's metal and 0.1 ± 0.2 from an O beside a vacancy. Beside a charged defect that was alone, with no free carriers, the shifts would be roughly 0.2 eV higher for each positive charge and lower for each negative one, which can be 100% of them, and that isn't added. The few drawn atoms leave the zero of the shifts with a hole unsure by about 0.04 eV, or 8% of a shift of 0.5 eV. In five defects' cells, a cutoff of 600 eV or four k-points moved r²SCAN's shifts by at most 0.01 eV, or 2% of their mean size. Between gases, such shifts were within about 5% of those of PySCF with all electrons, though each metal had only two or three gases. No larger cell was tried, and no second code has repeated a film.", "lab_check": "Against hydroxyls' measured O 1s shifts in eight crystalline hydroxides and oxyhydroxides, r²SCAN's were 14% (0.16 eV) off on average, mostly too small, which passes our bar of 25%. LAK's and HSE06's were 12% off. In amorphous InGaZnO₄, ZnGa₂O₄ and ZnAl₂O₄, seven separations of O 1s from a metal's line, less the same in that metal's own oxide, were 92% (0.23 eV) off in r²SCAN, which misses that bar, though the sources themselves scatter by 0.1 to 0.3 eV. The shifts of metal–metal bonds in GaSe and InSe had the right sign and were 33% too small, but are too few for a test. No shift at a vacancy or a hydride was checked.", "series": "XPS shifts: pairs of H in oxygen vacancies in amorphous In–Ga–Zn oxide (In:Ga:Zn = 1:3:2)", "cell": {"name": "cell 3, site 142", "atoms_with_no_defect": "In12 Ga36 Zn24 O96", "side_Å": 12.78, "film's_density_g/cm³": 5.48}, "charge": "+2", "hydrogen_is": "one H on metal and a hydroxyl", "metals_about_the_vacant_site_in_the_perfect_film": "In2GaZn", "atoms_within_4_Å_of_the_defect_or_described_below,_by_their_numbers_in_this_cell,_xyz_in_Å": "the vacant site: -0.17 0.09 0.13; H 167: 0.00 0.00 0.00; H 168: 1.57 -0.21 2.64; O 125: 0.91 0.06 3.29; Ga 28: -0.88 -1.44 -0.06; In 9: 1.52 0.70 -1.09; Ga 34: 1.49 1.89 3.94; O 83: 2.82 0.44 0.52; O 127: -2.58 -0.78 0.06; Ga 22: 0.48 -1.10 4.85; Zn 48: -2.50 0.95 -0.79; In 11: -0.91 1.36 2.34; O 114: -1.65 2.28 0.45; O 160: 1.76 -2.44 4.20; O 115: 1.93 -1.97 -0.32; O 152: 0.86 2.48 2.32; O 82: -0.67 -2.33 -1.63; O 149: -0.55 -2.56 1.34; O 129: 0.68 2.65 -1.16; O 104: 3.03 1.41 4.72; O 95: 0.83 0.57 -3.07; In 6: 1.39 -3.28 1.40; O 122: -2.09 0.37 -2.59; O 102: -2.38 0.00 2.66; Zn 71: 3.73 2.03 1.20; O 110: 3.41 -3.05 1.94; O 89: -1.04 0.12 4.93; Ga 31: 3.56 -1.14 -0.20; In 8: 3.94 -2.56 4.01; Ga 21: -0.79 3.66 -0.60; O 158: 1.07 -0.11 -6.38; In 5: 1.18 -3.18 -1.87; Ga 17: -3.58 -1.08 1.66; Zn 54: -1.94 -1.67 -3.00; O 116: 0.24 2.61 5.10; In 4: -0.88 1.86 -3.41; Zn 70: 3.21 0.10 6.27", "atoms": [{"line": "O 1s of atom 125", "is": "a hydroxyl's O", "neighbours_(and_how_many_O_each_metal_has)": "Ga at 1.99 Å (5 O), Ga at 2.02 Å (4 O), In at 2.43 Å (5 O); H at 0.971 Å", "from_the_defect_Å": 0.97, "in_the_perfect_film": "Ga at 1.86 Å (5 O), Ga at 1.87 Å (4 O), In at 2.18 Å (5 O)", "moved_from_there_Å": 0.1, "initial-state_shift_in_r²SCAN_eV": 1.6, "of_which_the_change_from_the_perfect_film_eV": 1.94, "shift_with_the_hole_eV": {"r²SCAN": 2.32, "LAK": 2.46, "HSE06": 2.38}}, {"line": "Ga 2p of atom 28", "is": "the nearest metal to an H on metal", "neighbours": "O at 1.82, 1.83 and 1.83 Å; H at 1.69 Å; nearest metal Zn at 2.98 Å", "from_the_defect_Å": 1.69, "in_the_perfect_film": "O at 1.82, 1.83, 1.85 and 1.85 Å; nearest metal Zn at 2.87 Å", "moved_from_there_Å": 0.16, "initial-state_shift_in_r²SCAN_eV": 0.12, "of_which_the_change_from_the_perfect_film_eV": 0.52, "shift_with_the_hole_eV": {"r²SCAN": -0.08, "LAK": -0.11, "HSE06": -0.09}}], "other_atoms_within_4_Å": {"columns": "the atom (and its neighbours), its distance from the defect in Å, its initial-state shift in r²SCAN, and the change in that from the perfect film, in eV", "rows": ["In 9 (4 O and 1 H, was 5 O) 1.99 0.89 0.57", "Ga 34 (4 O) 2.47 0.70 0.79", "O 83 (InGaZn) 2.54 0.27 0.32", "O 127 (Ga2Zn) 2.56 -0.15 0.23", "Ga 22 (5 O) 2.62 0.21 0.41", "Zn 48 (4 O, was 5 O) 2.65 0.20 0.24", "In 11 (5 O) 2.65 1.05 0.86", "O 114 (InGa2Zn) 2.65 1.02 0.39", "O 160 (InGa2) 2.73 -0.02 0.14", "O 115 (In2Ga) 2.77 0.11 0.06", "O 152 (InGaZn) 2.80 0.40 0.56", "O 82 (InGaZn) 2.92 -0.10 0.00", "O 149 (InGaZn) 2.94 0.14 0.13", "O 129 (InGa2) 2.97 0.22 0.05", "O 104 (Ga2Zn) 3.01 0.39 0.25", "O 95 (In2GaZn) 3.23 0.38 0.12", "In 6 (5 O) 3.31 0.04 -0.04", "O 122 (InZn3) 3.34 -0.39 0.11", "O 102 (InGa2) 3.36 0.02 0.25", "Zn 71 (4 O) 3.43 0.18 0.15", "O 110 (In2Ga) 3.45 0.02 0.04", "O 89 (Ga3) 3.49 -0.33 0.42", "Ga 31 (4 O) 3.59 0.32 0.15", "In 8 (6 O) 3.61 0.01 0.01", "Ga 21 (4 O) 3.69 0.43 0.09", "O 158 (Ga2Zn2) 3.79 0.32 0.19", "In 5 (5 O) 3.88 -0.03 0.03", "Ga 17 (5 O) 3.91 -0.46 0.07", "Zn 54 (5 O) 3.94 -0.72 -0.04", "O 116 (Ga2Zn) 3.98 0.33 0.27", "In 4 (5 O) 3.98 0.36 0.04", "Zn 70 (5 O) 3.99 -0.37 0.03"]}, "initial-state_shifts_in_r²SCAN_of_the_cell's_94_O_other_than_a_hydroxyl's": {"mean_change_from_the_perfect_film_of_the_17_within_4_Å_eV": 0.21, "greatest_eV": {"here": 1.02, "at_the_same_sites_in_the_perfect_film": 0.83}, "number_over_+0.8_eV": {"here": 3, "at_the_same_sites_in_the_perfect_film": 1}}, "rough_addition_to_the_shifts_beside_the_defect_if_it_were_alone,_with_no_background_or_free_carriers,_as_a_point_charge_in_the_film's_calculated_static_permittivity_eV": 0.47, "mean_seconds_for_one_hole_on_16_vCPUs,_with_the_last_two_starting_from_r²SCAN's_orbitals": {"the start in PBEsol": 261, "r²SCAN": 398, "LAK": 348, "HSE06": 2556}, "run_times": ["r²SCAN ground state, with core levels and field gradients, in VASP, 2 runs (168 to 169 atoms): 678 to 757 s each on 16 vCPUs (AMD EPYC).", "single points with a core hole in r²SCAN, then LAK, then HSE06, in VASP, 2 runs (169 atoms): 3,463 to 3,671 s each on 16 vCPUs (AMD EPYC, Intel Xeon).", "LAK ground state, with core levels and field gradients, in VASP (169 atoms): 616 s on 16 vCPUs (AMD EPYC).", "HSE06 ground state, with core levels and field gradients, in VASP (169 atoms): 2,346 s on 16 vCPUs (AMD EPYC)."]}